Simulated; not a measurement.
{"formula": "Mg3Al2N4", "space_group": "C2/c", "property": "infrared spectrum", "method": {"name": "r²SCAN, from the harmonic vibrations at Γ and the Born charges", "program": "dft", "known_error": "In our tests of r²SCAN on 200 measured infrared and Raman lines of 41 crystals, half of the frequencies were within 1.6% and nine in ten within 7%, soft ones worst, but no intensity was compared with a measurement."}, "notes": ["By symmetry, the optical modes are 13Ag + 14Bg, seen in Raman spectra alone; and 12Au + 12Bu, seen in infrared spectra alone.", "Only a few kinds of bond are examined in naming a mode's motion, so it may also stretch others.", "The lines are at their harmonic, transverse frequencies. Stability away from Γ wasn't calculated. Intensities are areas, averaged over directions and for a mole of the formula as it's written. A relative one has the largest as 100, and is null where symmetry forbids the line. Brackets give the direction of the field that is absorbed. Only the main shares of the kinetic energy are given.", "The remaining notes are on the crystal's structure and ground state.", "The gap in r²SCAN is typically 20 to 30% too narrow, by our tests."], "structure": {"cell": {"a": 9.879, "b": 7.23, "c": 5.436, "beta": 90.19}, "sites": [["Mg", "4e", 0, 0.0986, 0.25], ["Mg", "8f", 0.1121, 0.3748, 0.0308], ["Al", "8f", 0.19, 0.1241, 0.6067], ["N", "8f", 0.1195, 0.3364, 0.4348], ["N", "8f", 0.1419, 0.0909, 0.9338]], "relaxed_in": "r²SCAN", "starting_structure": "a calculated one from the Alexandria database"}, "values": {"infrared_active_lines": 24, "strongest_line_cm-1": 584, "its_intensity_km_per_mol": 1721, "total_intensity_km_per_mol": 8678, "highest_polar_longitudinal_frequency_cm-1": 869, "lines": [{"frequency_cm-1": 148, "symmetry": "Bu (⊥ b)", "relative_intensity": 32, "raman_active": false, "kinetic_energy": "Mg 73%, N 20%"}, {"frequency_cm-1": 155, "symmetry": "Au (∥ b)", "relative_intensity": 0, "raman_active": false, "kinetic_energy": "Mg 96%"}, {"frequency_cm-1": 181, "symmetry": "Bg", "relative_intensity": null, "raman_active": true, "kinetic_energy": "Mg 73%"}, {"frequency_cm-1": 183, "symmetry": "Ag", "relative_intensity": null, "raman_active": true, "kinetic_energy": "Mg 72%, Al 22%"}, {"frequency_cm-1": 223, "symmetry": "Bg", "relative_intensity": null, "raman_active": true, "kinetic_energy": "Mg 70%, Al 26%"}, {"frequency_cm-1": 230, "symmetry": "Ag", "relative_intensity": null, "raman_active": true, "kinetic_energy": "Mg 100%"}, {"frequency_cm-1": 247, "symmetry": "Bu (⊥ b)", "relative_intensity": 3, "raman_active": false, "kinetic_energy": "Mg 84%"}, {"frequency_cm-1": 251, "symmetry": "Au (∥ b)", "relative_intensity": 2, "raman_active": false, "kinetic_energy": "Al 35%, N 35%, Mg 30%"}, {"frequency_cm-1": 267, "symmetry": "Bu (⊥ b)", "relative_intensity": 1, "raman_active": false, "kinetic_energy": "Mg 45%, Al 33%, N 22%"}, {"frequency_cm-1": 278, "symmetry": "Ag", "relative_intensity": null, "raman_active": true, "kinetic_energy": "Al 60%, N 33%"}, {"frequency_cm-1": 279, "symmetry": "Au (∥ b)", "relative_intensity": 0, "raman_active": false, "kinetic_energy": "Mg 83%"}, {"frequency_cm-1": 298, "symmetry": "Bg", "relative_intensity": null, "raman_active": true, "kinetic_energy": "Mg 91%"}, {"frequency_cm-1": 312, "symmetry": "Ag", "relative_intensity": null, "raman_active": true, "kinetic_energy": "N 41%, Mg 34%, Al 25%"}, {"frequency_cm-1": 318, "symmetry": "Bg", "relative_intensity": null, "raman_active": true, "kinetic_energy": "Mg 77%, Al 17%"}, {"frequency_cm-1": 318, "symmetry": "Bu (⊥ b)", "relative_intensity": 36, "raman_active": false, "kinetic_energy": "Mg 62%, Al 21%, N 17%"}, {"frequency_cm-1": 339, "symmetry": "Au (∥ b)", "relative_intensity": 6, "raman_active": false, "kinetic_energy": "N 41%, Al 32%, Mg 27%"}, {"frequency_cm-1": 347, "symmetry": "Bg", "relative_intensity": null, "raman_active": true, "kinetic_energy": "N 52%, Mg 31%, Al 17%"}, {"frequency_cm-1": 358, "symmetry": "Ag", "relative_intensity": null, "raman_active": true, "kinetic_energy": "Mg 66%, Al 28%"}, {"frequency_cm-1": 361, "symmetry": "Bu (⊥ b)", "relative_intensity": 73, "raman_active": false, "kinetic_energy": "Mg 50%, N 43%"}, {"frequency_cm-1": 363, "symmetry": "Au (∥ b)", "relative_intensity": 4, "raman_active": false, "kinetic_energy": "N 41%, Al 31%, Mg 27%"}, {"frequency_cm-1": 380, "symmetry": "Bg", "relative_intensity": null, "raman_active": true, "kinetic_energy": "Mg 57%, Al 32%"}, {"frequency_cm-1": 384, "symmetry": "Bg", "relative_intensity": null, "raman_active": true, "kinetic_energy": "N 49%, Mg 33%, Al 18%"}, {"frequency_cm-1": 409, "symmetry": "Au (∥ b)", "relative_intensity": 16, "raman_active": false, "kinetic_energy": "N 65%, Al 27%"}, {"frequency_cm-1": 413, "symmetry": "Bu (⊥ b)", "relative_intensity": 12, "raman_active": false, "kinetic_energy": "N 79%"}, {"frequency_cm-1": 418, "symmetry": "Ag", "relative_intensity": null, "raman_active": true, "kinetic_energy": "Mg 90%"}, {"frequency_cm-1": 424, "symmetry": "Ag", "relative_intensity": null, "raman_active": true, "kinetic_energy": "N 93%"}, {"frequency_cm-1": 458, "symmetry": "Bu (⊥ b)", "relative_intensity": 4, "raman_active": false, "kinetic_energy": "Mg 55%, N 36%"}, {"frequency_cm-1": 459, "symmetry": "Au (∥ b)", "relative_intensity": 2, "raman_active": false, "kinetic_energy": "Mg 70%, N 26%"}, {"frequency_cm-1": 461, "symmetry": "Ag", "relative_intensity": null, "raman_active": true, "kinetic_energy": "N 42%, Al 41%, Mg 17%"}, {"frequency_cm-1": 471, "symmetry": "Bg", "relative_intensity": null, "raman_active": true, "kinetic_energy": "N 91%"}, {"frequency_cm-1": 493, "symmetry": "Bu (⊥ b)", "relative_intensity": 23, "raman_active": false, "kinetic_energy": "N 49%, Al 26%, Mg 25%"}, {"frequency_cm-1": 497, "symmetry": "Bg", "relative_intensity": null, "raman_active": true, "kinetic_energy": "Mg 43%, N 34%, Al 23%"}, {"frequency_cm-1": 527, "symmetry": "Ag", "relative_intensity": null, "raman_active": true, "kinetic_energy": "N 72%, Al 23%"}, {"frequency_cm-1": 541, "symmetry": "Bg", "relative_intensity": null, "raman_active": true, "kinetic_energy": "Al 52%, N 39%"}, {"frequency_cm-1": 541, "symmetry": "Au (∥ b)", "relative_intensity": 1, "raman_active": false, "kinetic_energy": "N 59%, Al 35%"}, {"frequency_cm-1": 565, "symmetry": "Bg", "relative_intensity": null, "raman_active": true, "kinetic_energy": "N 74%, Al 20%", "motion": "stretches Al–N"}, {"frequency_cm-1": 578, "symmetry": "Ag", "relative_intensity": null, "raman_active": true, "kinetic_energy": "N 86%", "motion": "stretches Al–N"}, {"frequency_cm-1": 582, "symmetry": "Bu (⊥ b)", "relative_intensity": 26, "raman_active": false, "kinetic_energy": "N 69%, Al 29%", "motion": "stretches Al–N"}, {"frequency_cm-1": 584, "symmetry": "Au (∥ b)", "relative_intensity": 100, "raman_active": false, "kinetic_energy": "N 63%, Al 33%", "motion": "stretches Al–N"}, {"frequency_cm-1": 599, "symmetry": "Bu (⊥ b)", "relative_intensity": 67, "raman_active": false, "kinetic_energy": "Al 55%, N 38%", "motion": "stretches Al–N"}, {"frequency_cm-1": 621, "symmetry": "Au (∥ b)", "relative_intensity": 5, "raman_active": false, "kinetic_energy": "N 64%, Al 34%", "motion": "stretches Al–N"}, {"frequency_cm-1": 631, "symmetry": "Bg", "relative_intensity": null, "raman_active": true, "kinetic_energy": "N 70%, Al 28%", "motion": "stretches Al–N"}, {"frequency_cm-1": 654, "symmetry": "Ag", "relative_intensity": null, "raman_active": true, "kinetic_energy": "N 74%, Al 25%"}, {"frequency_cm-1": 656, "symmetry": "Bu (⊥ b)", "relative_intensity": 3, "raman_active": false, "kinetic_energy": "N 76%, Al 18%", "motion": "stretches Al–N"}, {"frequency_cm-1": 687, "symmetry": "Bg", "relative_intensity": null, "raman_active": true, "kinetic_energy": "N 76%, Al 21%", "motion": "stretches Al–N"}, {"frequency_cm-1": 700, "symmetry": "Au (∥ b)", "relative_intensity": 7, "raman_active": false, "kinetic_energy": "N 68%, Al 25%", "motion": "stretches Al–N"}, {"frequency_cm-1": 705, "symmetry": "Ag", "relative_intensity": null, "raman_active": true, "kinetic_energy": "N 74%, Al 24%", "motion": "stretches Al–N"}, {"frequency_cm-1": 734, "symmetry": "Bu (⊥ b)", "relative_intensity": 67, "raman_active": false, "kinetic_energy": "N 79%, Al 21%", "motion": "stretches Al–N"}, {"frequency_cm-1": 752, "symmetry": "Ag", "relative_intensity": null, "raman_active": true, "kinetic_energy": "N 69%, Al 29%", "motion": "stretches Al–N"}, {"frequency_cm-1": 769, "symmetry": "Au (∥ b)", "relative_intensity": 16, "raman_active": false, "kinetic_energy": "N 94%", "motion": "stretches Al–N"}, {"frequency_cm-1": 799, "symmetry": "Bg", "relative_intensity": null, "raman_active": true, "kinetic_energy": "N 77%, Al 22%", "motion": "stretches Al–N"}]}, "ground_state": {"method": "r²SCAN", "program": "dft", "energy_above_hull_meV_per_atom": 97, "magnetic_order": "none"}, "notes_on_the_results": {"notes": ["The Born charges, as means over directions and each element's atoms, are 2.01 for Mg, 2.33 for Al and −2.67 for N."]}, "run_times": {"this_property": ["r²SCAN DFPT Γ-point phonons, permittivity and Born charges with their ground state (18 atoms, 50 k-points, further k-points of its own for the field's response): 28 s on 16 vCPUs (AMD EPYC)."]}}